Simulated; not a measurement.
{"formula": "RbTl2WF6", "space_group": "C2/m", "property": "electric field gradients and quadrupole couplings", "method": {"name": "r²SCAN+U (U = 3 eV on W)", "program": "dft", "known_error": "In our tests on 74 crystals, none a known magnet or with a U, 83 quadrupole couplings lay typically 10% from the measured ones, but small ones can be far off, and in four salts with nearly degenerate d orbitals Fe's Mössbauer splittings were mostly 1.6 to 3 times too large."}, "notes": ["The gradients are for atoms at rest. Vzz is the tensor's principal value of largest size. A coupling is the size of eQVzz/h, for the isotope's tabulated quadrupole moment Q (Stone, IAEA, INDC(NDS)-0833, 2021). A site's number counts its element's sites in the structure's order.", "Spin–orbit coupling is left out, which can move the gradients at and beside Tl and W. In our tests it moved some heavy elements' by next to nothing, and Bi's in Bi₂Se₃ by over half.", "We haven't compared a gradient at Tl and W with measurement, so the known error doesn't cover it.", "The gradients are those of the magnetic state, whose order, uneven filling of the orbitals or slight distortion can give a site a gradient or an asymmetry that the structure's symmetry forbids. Where it makes a site's atoms differ, the largest is given. An NQR line leaves out the hyperfine field of that order, which would split it.", "The remaining notes are on the crystal's structure and ground state.", "The gap in r²SCAN+U may be too narrow, but a U on Mo or W can also open a gap in a crystal that is really a metal.", "The magnetic orders were compared without spin–orbit coupling, which is strong on W, and can change which is lowest.", "r²SCAN+U can choose the wrong magnetic order, or give one to a crystal that really has none."], "caution": "The crystal's structure or ground state is in some doubt; see the notes after the results.", "structure": {"cell": {"a": 10.871, "b": 6.162, "c": 6.82, "beta": 121.43}, "sites": [["Rb", "2a", 0, 0, 0], ["Tl", "4i", 0.2371, 0, 0.7165], ["W", "2d", 0, 0.5, 0.5], ["F", "4i", 0.2962, 0, 0.2058], ["F", "8j", 0.0766, 0.27, 0.3651]], "relaxed_in": "r²SCAN+U (U = 3 eV on W)", "starting_structure": "a calculated one from the Alexandria database"}, "values": {"sites": {"Rb": {"Vzz_1e21_V_per_m2": -6.06, "asymmetry": 0.32, "Vzz_axis": "at 44° to its shortest bond (to F)", "isotope": "87Rb", "quadrupole_coupling_size_MHz": 19.5, "highest_NQR_line_MHz": 9.94}, "Tl": {"Vzz_1e21_V_per_m2": 4.4, "asymmetry": 0.57}, "W": {"Vzz_1e21_V_per_m2": -7.25, "asymmetry": 0.76}, "F1": {"Vzz_1e21_V_per_m2": 7.37, "asymmetry": 0.15}, "F2": {"Vzz_1e21_V_per_m2": 6.38, "asymmetry": 0.32}}}, "ground_state": {"method": "r²SCAN+U", "program": "dft", "energy_above_hull_meV_per_atom": 40, "magnetic_order": "ferromagnetic", "kind_of_order_is_decided_in_this_method": false}, "notes_on_the_results": {"notes": ["The remaining notes are on the crystal's structure and ground state.", "The lowest calculated mixture of competing phases rests on the fitted energy of W, with which that metal's compounds are usually off by 0.1 eV for each of its atoms, and seldom by over 0.3. Alloys and other metal-rich compounds of W are left out in r²SCAN+U, and one of them might lower the mixture.", "The magnetic order is undecided, since the lowest states are too close to rank with confidence.", "The gap depends on the order: in r²SCAN+U and on the same k-points, another state, with opposed spins and no net moment, has a gap that is 0.07 eV wider."]}, "run_times": {"this_property": ["r²SCAN+U single point with electric field gradients (10 atoms, 200 k-points, spin-polarised): 22 s on 16 vCPUs (Intel Xeon)."]}}